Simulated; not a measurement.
{"title": "Selective deposition: binding and first reactions of Ru(tmm)(CO)₃ [tricarbonyl(trimethylenemethane)ruthenium] on amorphous SiO₂ with 4.1 OH per nm²", "notation": "A star marks what is bound to the surface. ·H marks a molecule or ligand that has taken up a hydrogen. tmm is trimethylenemethane and CO is carbonyl.", "series": [{"series": "Selective deposition: Ru(tmm)(CO)₃ [tricarbonyl(trimethylenemethane)ruthenium] on each surface", "what_changes": "the surface"}, {"series": "Selective deposition: each precursor on amorphous SiO₂ with 4.1 OH per nm²", "what_changes": "the precursor"}], "method": {"slab": "The slab was cut from a glass that the learned potential PET-MAD-S 1.6 quenched from the melt, and that r²SCAN+rVV10 relaxed to zero stress. Its lower part is held, and the cut bonds there are capped with H or OH. That potential chose which silanols to condense, and annealed the top, and r²SCAN+rVV10 then chose among several forms. For this record DFT relaxed all but the 34 held atoms of the slab's 101 (Si₂₉H₁₂O₆₀), in a periodic cell of 12.05 by 12.04 Å at 91° (1.45 nm²) that is 30 Å high.", "dft": "Plane-wave PAW DFT, with a cutoff of 540 eV (around which the plane waves fade out), the Γ point alone, Gaussian smearing of 0.01 eV and a dipole correction. Each gas is one molecule in a box, at the same cutoff. Structures were converged on r²SCAN+rVV10's own forces, to 0.03 eV/Å unless a doubt says otherwise, by our optimiser, in which a learned potential only chooses the next point. Each energy is then a single point with a search for lower electronic states, magnetic ones included. The values in HSE06-D3(BJ), optB88-vdW, rev-vdW-DF2 and ωB97M-V are such single points on r²SCAN+rVV10's structures, and not those methods' own minima or saddles.", "search_for_poses": "Poses of the whole molecule were proposed by the learned potential PET-MAD-S 1.6.0 and another learned potential, from 240 starts and by brief heating. DFT relaxed 7 of the lowest. The bound state is the lowest that stayed whole, of those and of the reactions' own starts, and a lower one may exist.", "search_for_reactions": "The sorts of reaction were chosen by rule, from the molecule's groups and the face's sites. Each was searched with the potential PET-MAD (PET-MAD-S 1.6, learned from r²SCAN without spin), with D3(BJ) added, from many docked starts at a few sites of each kind and from the lowest poses, by climbing from half-made bonds and by driving them. A second search with a learned potential proposed further paths. DFT followed the likeliest paths of the likeliest sorts, going by their tops and by how firmly their products are held. A product is its own path's, and a lower one may lie at another site. A saddle has a negative curvature in DFT, and was followed down on both sides. No barrier was searched for between the gas, the bound state and a path's own start. A lower path, or another reaction altogether, may exist.", "warnings": "The optimiser's points go through the program's interface for dynamics, which can warn of a trajectory's energy whenever the search jumps to an unrelated structure. A real change of electronic state at a given structure shows against its single point, and is then listed as a doubt.", "states": "All of these are r²SCAN+rVV10's, unless a key names another method. An atom's number is its place in the cell, and a bonded neighbour is any atom within about 1.3 times the sum of the covalent radii, which at a saddle can be a mere contact. Energies count from the surface before the step, with any arriving gas far away. An imaginary wavenumber is from DFT's curvature along a direction that the optimiser's model gave, so its size is a lower limit. A slab's gap and edges are those of the whole thin slab at its k-points, surface states and underside included, so they aren't the material's own. Where a molecule has no bound empty level, its LUMO is a state of its box. The dipole is the whole cell's, and is positive where its positive end is on top. Lists of vibrations hold the other atoms still, and so can give a smaller imaginary one. Positions are those of the molecule and the atoms that hold it, with the vacuum along +z."}, "known_errors": ["This method's transition states missed our check against measurements: r²SCAN+rVV10 put 18 of 19, mostly of small molecules on silicon and metals, lower against the gas than experiments do, and was off by 0.38 eV on average (76% of their mean size, or 3.7 decades in a rate at 250 °C), and rev-vdW-DF2 by 0.30 eV (59%). A second check judged r²SCAN+rVV10's mean errors by pass marks that we fixed beforehand. Its measurements are mostly of small molecules, and its desorptions mostly of weakly bound ones, near 200 K. The 55 free-energy barriers to desorption from metals were 22% off, mostly too high, which passes, but is no better than guessing one value for all (rev-vdW-DF2 was 30% off, mostly too low, and misses). Without Au and Ag r²SCAN+rVV10's error is 32%, which would miss. The 31 on bare oxides and graphite were 18% off, which passes (rev-vdW-DF2 was 29% off, and misses). The 20 prefactors of desorption were 1.5 decades off, mostly too high, which only just passes, but is no better than guessing one value for all. The 16 free-energy barriers to a first reaction on metals were 26% off, mostly too low, which misses (rev-vdW-DF2 was 26% off, mostly too low, and misses). The 14 free-energy barriers to a layer's decomposition on metals were 51% off, mostly too high, which misses, and is no better than guessing one value for all (rev-vdW-DF2 was 50% off, and misses). The worst was four times too high, in a perfect layer that left its fragments no free site, and 3 more layers gave no value. The 10 chances that a precursor reacts at a collision were 4.2 decades off, too high in 8, which misses, and is no better than guessing one value for all (rev-vdW-DF2 was 4.0 decades off, too high in 8, and misses). About half of those references are our estimates from the dose that saturates a face, whereas the calculation is for its best site. The 12 chances that H₂ or CH₄ reacts at a collision with a metal were 1.6 decades off, too high in 12, which passes (rev-vdW-DF2 was 1.0 decades off, too high in 10, and passes). The 43 full layers' densities were 27% off, which misses. On metals the outcome was right for 42 of 43 molecules that react on heating, and 18 of 27 that leave whole, which misses. Another 5 of its slowest cases hadn't ended. No rate was checked for a precursor of Mo, Ru or Hf, on a native oxide, or for any precursor on a layer.", "In r²SCAN+rVV10, 39 bound states moved by 0.02 eV on average (1% of the binding), and by 0.2 eV at most. The tops of 34 fastest reactions moved by 0.11 eV (11% of the barrier): four were lower by 0.1 to 0.5 eV, and three were higher, the worst by 0.8 and 1.2 eV. Once a slower reaction's top fell by 0.5 eV, which made it the fastest. Both searches share their potentials and their rules for sites, so they can miss the same path.", "Outside the rates, energies are electronic ones, extrapolated to no smearing, with no zero-point, thermal or entropy terms and no spin–orbit coupling. They hold for this slab and coverage, and the slab's size wasn't varied for this case.", "The face is one ideal slab, without steps, defects or impurities other than any that its description names, and it carries one such molecule in each cell.", "These are calculated steps on ideal slabs, and no forecast of whether or where a film grows, even where the methods agree. A rule that we built on such steps called 22 of 50 published cases of selective deposition rightly (44%), where always saying “no selectivity” gets 25.", "The SiO₂ slab isn't in its lowest form. The values here count from the slab as it was prepared, unless they say otherwise."], "doubts": ["This is one patch of 1.5 nm² of one glass, whose sites differ from each other and from other patches'. It has strained small rings, and hollows about 5 Å deep."], "binding": {"reference": "The binding counts from another form of the surface, 0.02 eV below the prepared one in r²SCAN+rVV10, which was met in this search, so that the surface's own rearrangement isn't taken for binding. “The surface alone” below is that form, whose levels and dipole can differ from the prepared one's.", "value": {"quantity": "adsorption energy, which is negative where it binds. With its sign turned it's the barrier to desorption, if none lies in the way of adsorption", "eV": {"r²SCAN+rVV10": -0.86, "HSE06-D3(BJ)": -0.93, "optB88-vdW": -1.06, "rev-vdW-DF2": -0.73, "ωB97M-V": -0.89}, "agreement": "The slab's 5 methods with dispersion agree on the sign, and span 0.33 eV, or 38% of r²SCAN+rVV10's value."}, "relaxed_poses_above_the_lowest_in_r²SCAN+rVV10_eV": "0.00, 0.02, 0.02, 0.07, 0.14, 0.18, 0.18. These are the relaxations' own energies, before any search for a lower magnetic state.", "held_by": "1 hydrogen bond between its O and the face's H", "shortest_distances_Å": {"its O to the face's H": 2.04}, "states": {"the surface alone": {"bonded_neighbours_Å": {"H93": "O92 0.96", "H99": "O98 0.96"}, "bader_charges_e": {"H93": 0.61, "H99": 0.62}, "gap_eV": {"r²SCAN+rVV10": 6.19, "HSE06-D3(BJ)": 7.32}, "band_edges_from_the_vacuum_eV": {"r²SCAN+rVV10": {"highest_filled": -7.92, "lowest_empty": -1.73}, "HSE06-D3(BJ)": {"highest_filled": -8.86, "lowest_empty": -1.55}}, "dipole_e_Å": -0.34}, "the free molecule": {"bonded_neighbours_Å": {"Ru102": "C115 1.91, C113 1.91, C117 1.91, C104 2.08, C103 2.24, C106 2.24, C105 2.24", "O118": "C117 1.14"}, "bader_charges_e": {"Ru102": 0.9, "O118": -1.19}, "homo_lumo_gap_eV": {"r²SCAN+rVV10": 5.03, "HSE06-D3(BJ)": 5.85}}, "the bound molecule": {"bonded_neighbours_Å": {"H93": "O92 0.96", "H99": "O98 0.97", "Ru102": "C117 1.90, C113 1.92, C115 1.93, C104 2.08, C105 2.24, C106 2.25, C103 2.27", "O118": "C117 1.15"}, "bader_charges_e": {"H93": 0.63, "H99": 0.61, "Ru102": 0.87, "O118": -1.21, "sum over the atoms from the gas": 0.04}, "gap_eV": {"r²SCAN+rVV10": 4.84, "HSE06-D3(BJ)": 5.68}, "dipole_e_Å": -0.35}}, "vibrations": {"method": "r²SCAN+rVV10, harmonic, with imaginary wavenumbers written as negative", "moving_atoms": "C7H7O3Ru", "zero_point_energy_less_the_reactants_eV": 0.03, "wavenumbers_per_cm": [3725, 3225, 3223, 3209, 3127, 3124, 3109, 2113, 2051, 2027, 1507, 1495, 1491, 1373, 1371, 1063, 1050, 1001, 982, 943, 924, 919, 837, 835, 830, 795, 782, 568, 564, 545, 498, 478, 474, 469, 455, 441, 435, 432, 392, 352, 345, 287, 140, 127, 117, 108, 100, 96, 77, 54, 48, 41, 34, 27]}, "positions_Å": "O92 -0.70 0.74 15.74; H93 -0.31 1.59 15.96; O98 7.28 2.81 16.14; H99 6.37 3.10 16.35; Ru102 3.67 3.89 16.19; C103 5.27 4.97 17.39; C104 3.92 5.42 17.58; C105 3.06 4.51 18.25; C106 3.35 6.09 16.46; H107 5.94 5.59 16.81; H108 5.72 4.38 18.18; H109 2.00 4.75 18.32; H110 3.46 3.89 19.04; H111 2.30 6.36 16.50; H112 3.98 6.70 15.83; C113 4.07 2.08 16.70; O114 4.22 1.02 17.09; C115 4.38 4.07 14.41; O116 4.71 4.26 13.33; C117 1.94 3.41 15.58; O118 0.90 3.07 15.25"}, "reactions": [{"sort": "addition of the face's O–H to its tmm ligand and its Ru", "equation": "O–H* + Ru(tmm)(CO)₃ → O–Ru(CO)₃(tmm·H)*", "reacting_bonds": {"where_the_path's_search_began": "at an OH bonded to one Si, with that group's own hydrogen", "bonds_to_form": ["H99–C106", "Ru102–O98"], "bonds_to_break": ["O98–H99"], "bonds_free_to_break_or_stay": ["Ru102–C106"]}, "outcome": "Two saddles were found on the path. DFT relaxed another start to a lower form of the product than the path's end, and that gives the reaction energy. No way to it was joined.", "reference": "Its energies count from another form of the surface, 0.02 eV below the prepared one in r²SCAN+rVV10.", "values": [{"quantity": "barrier, from the bound molecule to the highest saddle", "eV": {"r²SCAN+rVV10": 1.03, "HSE06-D3(BJ)": 1.05, "optB88-vdW": 0.96, "rev-vdW-DF2": 0.96, "ωB97M-V": 1.02}, "agreement": "The slab's 5 methods with dispersion span 0.09 eV, or 9% of r²SCAN+rVV10's value."}, {"quantity": "energy of the highest saddle, from the reactants apart", "eV": {"r²SCAN+rVV10": 0.17, "HSE06-D3(BJ)": 0.12, "optB88-vdW": -0.1, "rev-vdW-DF2": 0.24, "ωB97M-V": 0.13}, "agreement": "The slab's 5 methods with dispersion disagree on the sign, and span 0.34 eV, or 200% of r²SCAN+rVV10's value."}, {"quantity": "reaction energy with all the products on the surface, from the reactants apart", "eV": {"r²SCAN+rVV10": -1.23, "HSE06-D3(BJ)": -1.19, "optB88-vdW": -1.39, "rev-vdW-DF2": -1.05, "ωB97M-V": -1.33}, "agreement": "The slab's 5 methods with dispersion agree on the sign, and span 0.34 eV, or 28% of r²SCAN+rVV10's value."}], "states": [{"state": "the path's start", "is": "a minimum", "energy_eV": -0.86, "lengths_Å": {"H99–C106": 2.42, "Ru102–O98": 3.77, "O98–H99": 0.97, "Ru102–C106": 2.27}, "bonded_neighbours_Å": {"O98": "H99 0.97, Si74 1.63", "H99": "O98 0.97", "Ru102": "C113 1.90, C115 1.92, C117 1.93, C104 2.08, C103 2.24, C105 2.25, C106 2.27", "C106": "H111 1.08, H112 1.08, C104 1.43, Ru102 2.27"}, "bader_charges_e": {"O98": -1.45, "H99": 0.61, "Ru102": 0.87, "C106": -0.2, "sum over the atoms from the gas": 0.03}, "gap_eV": {"r²SCAN+rVV10": 4.85, "HSE06-D3(BJ)": 5.68}, "dipole_e_Å": -0.35}, {"state": "saddle 1", "is": "a saddle", "energy_eV": 0.17, "lengths_Å": {"H99–C106": 1.3, "Ru102–O98": 3.41, "O98–H99": 1.51, "Ru102–C106": 2.38}, "angles_deg": {"O98–H99–C106": 141, "Ru102–C106–H99": 64, "H99–O98–Ru102": 26, "C106–Ru102–O98": 51}, "imaginary_wavenumber_per_cm": 768, "bonded_neighbours_Å": {"O98": "Si74 1.58", "H99": "C106 1.30", "Ru102": "C113 1.87, C115 1.94, C117 1.94, C104 2.08, C103 2.25, C105 2.26, C106 2.38", "C106": "H112 1.09, H111 1.09, H99 1.30, C104 1.48, Ru102 2.38"}, "bader_charges_e": {"O98": -1.52, "H99": 0.29, "Ru102": 0.94, "C106": -0.23, "sum over the atoms from the gas": 0.52}, "gap_eV": {"r²SCAN+rVV10": 3.71, "HSE06-D3(BJ)": 4.85}, "dipole_e_Å": 0.01}, {"state": "intermediate 1", "is": "a minimum", "energy_eV": 0.09, "lengths_Å": {"H99–C106": 1.17, "Ru102–O98": 3.57, "O98–H99": 2.02, "Ru102–C106": 2.45}}, {"state": "saddle 2", "is": "a saddle", "energy_eV": 0.11, "lengths_Å": {"H99–C106": 1.14, "Ru102–O98": 3.23, "O98–H99": 2.05, "Ru102–C106": 2.62}, "angles_deg": {"O98–H99–C106": 163, "Ru102–C106–H99": 57, "H99–O98–Ru102": 43, "C106–Ru102–O98": 64}, "imaginary_wavenumber_per_cm": 68, "bonded_neighbours_Å": {"O98": "Si74 1.57", "H99": "C106 1.14", "Ru102": "C113 1.83, C115 1.95, C117 1.95, C104 2.12, C103 2.26, C105 2.27", "C106": "H112 1.09, H111 1.09, H99 1.14, C104 1.50"}, "bader_charges_e": {"O98": -1.55, "H99": 0.07, "Ru102": 0.96, "C106": -0.06, "sum over the atoms from the gas": 0.81}, "gap_eV": {"r²SCAN+rVV10": 2.76, "HSE06-D3(BJ)": 4.04}, "dipole_e_Å": 0.15}, {"state": "the path's end", "is": "a minimum", "energy_eV": -1.12, "lengths_Å": {"H99–C106": 1.09, "Ru102–O98": 2.13, "O98–H99": 2.56, "Ru102–C106": 3.35}, "bonded_neighbours_Å": {"O98": "Si74 1.59, Ru102 2.13", "H99": "C106 1.09", "Ru102": "C113 1.86, C115 1.93, C117 1.93, C103 2.27, C105 2.29, C104 2.31, O98 2.13", "C106": "H111 1.09, H99 1.09, H112 1.10, C104 1.50"}, "bader_charges_e": {"O98": -1.49, "H99": 0.03, "Ru102": 1.07, "C106": 0.06, "sum over the atoms from the gas": 0.71}, "gap_eV": {"r²SCAN+rVV10": 3.96, "HSE06-D3(BJ)": 4.97}, "dipole_e_Å": 0.11}, {"state": "the products together on the surface", "bonded_neighbours_Å": {"O98": "Si74 1.60, Ru102 2.16", "H99": "C106 1.09", "Ru102": "C113 1.86, C115 1.93, C117 1.94, C105 2.24, C103 2.25, C104 2.28, O98 2.16", "C106": "H99 1.09, H111 1.09, H112 1.09, C104 1.50"}, "bader_charges_e": {"O98": -1.49, "H99": 0.02, "Ru102": 1.07, "C106": 0.04}, "gap_eV": {"r²SCAN+rVV10": 4.32, "HSE06-D3(BJ)": 5.31}, "dipole_e_Å": 0.19}], "vibrations_at_its_top": {"method": "r²SCAN+rVV10, harmonic, with imaginary wavenumbers written as negative", "moving_atoms": "C7H7O4Ru", "zero_point_energy_less_the_reactants_eV": -0.08, "wavenumbers_per_cm": [3231, 3229, 3166, 3131, 3128, 3074, 2162, 2104, 2088, 1516, 1513, 1499, 1460, 1404, 1349, 1268, 1067, 1049, 1032, 976, 967, 933, 920, 873, 844, 810, 760, 667, 582, 574, 535, 499, 485, 461, 457, 443, 439, 425, 416, 400, 374, 352, 325, 315, 180, 155, 127, 119, 110, 96, 86, 73, 55, 46, 33, 27, -720]}, "positions_Å": {"saddle 1": "Si74 7.37 1.94 14.89; O98 7.21 2.96 16.09; H99 5.97 3.73 16.48; Ru102 3.87 3.60 16.05; C103 3.34 4.38 18.10; C104 4.20 5.20 17.33; C105 3.68 5.85 16.18; C106 5.60 4.73 17.22; H107 3.76 3.81 18.91; H108 2.29 4.63 18.17; H109 4.36 6.38 15.52; H110 2.64 6.16 16.17; H111 6.25 5.47 16.75; H112 6.00 4.33 18.14; C113 2.08 3.29 15.59; O114 0.99 3.09 15.33; C115 4.05 1.75 16.61; O116 4.08 0.71 17.06; C117 4.33 3.54 14.17; O118 4.47 3.58 13.04", "the products together on the surface": "Si74 7.33 1.92 14.87; O98 7.07 2.94 16.08; H99 4.20 5.93 19.20; Ru102 5.12 3.75 16.53; C103 6.35 5.11 17.83; C104 5.55 4.32 18.69; C105 5.60 2.91 18.55; C106 4.52 4.95 19.57; H107 6.20 6.19 17.82; H108 7.33 4.77 17.54; H109 4.89 2.32 19.11; H110 6.52 2.43 18.25; H111 3.65 4.32 19.72; H112 4.98 5.11 20.55; C113 3.49 4.56 16.86; O114 2.47 5.07 17.02; C115 4.12 2.20 15.94; O116 3.39 1.37 15.70; C117 5.14 4.68 14.83; O118 5.06 5.23 13.84"}}, {"sort": "loss of its CO to the gas", "equation": "Ru(tmm)(CO)₃ → Ru(tmm)(CO)₂* + CO", "reacting_bonds": {"where_the_path's_search_began": "at an OH bonded to one Si", "bonds_to_form": ["Ru102–O98"], "bonds_to_break": ["Ru102–C117"]}, "outcome": "One saddle was found on the path.", "doubts": ["Some of these results are doubtful; see the notes after them."], "reference": "Its energies count from the prepared surface, unlike the binding's. A barrier from the bound molecule, and the rates, take each state from its own form of the surface, and the plain difference of the two states' energies is 0.02 eV larger.", "values": [{"quantity": "barrier, from the bound molecule to the highest saddle", "eV": {"r²SCAN+rVV10": 1.89, "HSE06-D3(BJ)": 1.88, "optB88-vdW": 1.77, "rev-vdW-DF2": 1.81, "ωB97M-V": 1.73}, "agreement": "The slab's 5 methods with dispersion span 0.16 eV, or 8% of r²SCAN+rVV10's value."}, {"quantity": "energy of the highest saddle, from the reactants apart", "eV": {"r²SCAN+rVV10": 1.03, "HSE06-D3(BJ)": 0.94, "optB88-vdW": 0.71, "rev-vdW-DF2": 1.09, "ωB97M-V": 0.84}, "agreement": "The slab's 5 methods with dispersion agree on the sign, and span 0.38 eV, or 37% of r²SCAN+rVV10's value."}, {"quantity": "reaction energy with all the products on the surface, from the reactants apart", "eV": {"r²SCAN+rVV10": 0.85, "HSE06-D3(BJ)": 0.75, "optB88-vdW": 0.57, "rev-vdW-DF2": 0.93, "ωB97M-V": 0.56}, "agreement": "The slab's 5 methods with dispersion agree on the sign, and span 0.37 eV, or 44% of r²SCAN+rVV10's value."}, {"quantity": "reaction energy with the by-product in the gas, from the reactants apart", "eV": {"r²SCAN+rVV10": 0.93, "HSE06-D3(BJ)": 0.82, "optB88-vdW": 0.67, "rev-vdW-DF2": 0.98, "ωB97M-V": 0.63}, "agreement": "The slab's 5 methods with dispersion agree on the sign, and span 0.35 eV, or 38% of r²SCAN+rVV10's value."}, {"quantity": "desorption energy of the by-product, which includes the surface's relaxation afterwards, with no barrier searched for", "eV": {"r²SCAN+rVV10": 0.08, "HSE06-D3(BJ)": 0.08, "optB88-vdW": 0.1, "rev-vdW-DF2": 0.05, "ωB97M-V": 0.07}, "agreement": "The slab's 5 methods with dispersion agree on the sign, and span 0.05 eV, about a value near zero."}], "states": [{"state": "the saddle", "is": "a saddle", "energy_eV": 1.03, "lengths_Å": {"Ru102–O98": 3.19, "Ru102–C117": 3.33}, "angles_deg": {"C117–Ru102–O98": 60}, "imaginary_wavenumber_per_cm": 54, "bonded_neighbours_Å": {"O98": "H99 0.98, Si74 1.61", "Ru102": "C113 1.87, C115 1.87, C104 2.07, C103 2.13, C105 2.26, C106 2.27", "C117": "O118 1.13"}, "bader_charges_e": {"O98": -1.49, "Ru102": 0.85, "C117": 1.2}, "gap_eV": {"r²SCAN+rVV10": 2.93, "HSE06-D3(BJ)": 3.8}, "dipole_e_Å": -0.32}, {"state": "the path's end", "is": "a minimum", "energy_eV": 0.85, "lengths_Å": {"Ru102–O98": 2.31, "Ru102–C117": 4.03}, "bonded_neighbours_Å": {"O98": "H99 0.99, Si74 1.62, Ru102 2.31", "Ru102": "C115 1.87, C113 1.88, C104 2.07, C103 2.14, C106 2.25, C105 2.26, O98 2.31", "C117": "O118 1.13"}, "bader_charges_e": {"O98": -1.47, "Ru102": 0.9, "C117": 1.22}, "gap_eV": {"r²SCAN+rVV10": 3.62, "HSE06-D3(BJ)": 4.41}, "dipole_e_Å": -0.64}, {"state": "the surface after the step", "is": "a minimum", "lengths_Å": {"Ru102–O98": 2.35}, "bonded_neighbours_Å": {"O98": "H99 0.99, Si74 1.63, Ru102 2.35", "Ru102": "C115 1.87, C113 1.88, C104 2.07, C103 2.14, C106 2.25, C105 2.25, O98 2.35"}, "bader_charges_e": {"O98": -1.46, "Ru102": 0.89}, "gap_eV": {"r²SCAN+rVV10": 3.67, "HSE06-D3(BJ)": 4.45}, "band_edges_from_the_vacuum_eV": {"r²SCAN+rVV10": {"highest_filled": -5.86, "lowest_empty": -2.19}, "HSE06-D3(BJ)": {"highest_filled": -6.38, "lowest_empty": -1.93}}, "dipole_e_Å": -0.56}], "notes_on_the_results": {"doubts": ["At the saddle none of the step's own bonds is clearly forming or breaking: each is either well beyond a bond's length or little changed by the unstable mode, in which C117 moves most. So it's either a very loose saddle or that of another motion on the way, such as a group's turning. Values that rest on it are this path's, and a better path may lie lower."]}}], "rates": {"about": "Rates are by transition-state theory, from each named method's energies on r²SCAN+rVV10's structures, with a value for each temperature. The spread is the range of the methods' logarithms. rev-vdW-DF2 and optB88-vdW are close kin, so their agreement shows little. Gases are ideal, with their translation, rigid rotation, symmetry number and spin. Calculated vibrations are r²SCAN+rVV10's harmonic ones, of the whole molecule and of the surface's light atoms that it engages. A small imaginary one counts as real, and any under 50 cm⁻¹ is raised to that. Estimated vibrations come from a rule of ours, which turns a gas's rigid motions into soft vibrations and is fitted to calculated ones, so their prefactors are only typical ones. On 919 calculated states, most of them outside that fit, it misses the free energy's thermal part by 12% on average (about 13-fold in a rate at 280 °C), and by far more with bulky ligands, so it's shifted to match a like calculated state where there is one. Every site is taken to cover 0.2 nm², to match the calculated one, to ignore its neighbours and to trap each molecule that strikes it while it's empty. Desorption follows from that by detailed balance. “At once” marks a constant over kT/h, about 10¹³ s⁻¹, where this theory fails and no spread is given. A reaction's rate is how fast an unreacted site is converted for good, if that were its only reaction. A product can fall back until its by-product leaves, or until a further step uses it up, which is assumed to take a second. Only the time that a site spends unreacted is counted, so a rate can exceed that step's. The rate includes the wait for a molecule, so it can't exceed the collisions, and methods that all reach that limit may still differ on the barrier. Tunnelling, other conformers and a weakly bound molecule's free gliding are left out, so the spread isn't the whole error. These are single steps on an ideal face, and not rates of growth.", "celsius": [150, 250, 350, 450], "gas_pressure_Pa": 10, "log10_collisions_with_a_site_per_second": [4.2, 4.2, 4.1, 4.1], "the_whole_molecule": {"vibrations": "calculated", "entropy_of_adsorption_J_per_mol_K_at_250_C_and_1_bar": -185, "desorption": {"log10_prefactor_per_second_at_250_C": 17.6, "arrhenius_activation_energy_eV_at_250_C": {"r²SCAN+rVV10": 0.74, "rev-vdW-DF2": 0.61, "optB88-vdW": 0.95, "HSE06-D3(BJ)": 0.82, "ωB97M-V": 0.77}, "log10_rate_constant_per_second": {"r²SCAN+rVV10": [8.8, 10.5, 11.6, 12.4], "rev-vdW-DF2": [10.3, 11.7, 12.7, "at once"], "optB88-vdW": [6.3, 8.5, 9.9, 11.0], "HSE06-D3(BJ)": [7.9, 9.8, 11.0, 11.9], "ωB97M-V": [8.4, 10.2, 11.4, 12.2], "spread": [4.0, 3.2, 2.8, null]}}, "log10_share_of_sites_taken_if_it_did_not_react": {"r²SCAN+rVV10": [-4.5, -6.3, -7.5, -8.3], "rev-vdW-DF2": [-6.1, -7.6, -8.5, -9.2], "optB88-vdW": [-2.1, -4.3, -5.8, -6.9], "HSE06-D3(BJ)": [-3.7, -5.6, -6.9, -7.8], "ωB97M-V": [-4.2, -6.0, -7.2, -8.1], "spread": [4.0, 3.3, 2.7, 2.3]}}, "reactions": [{"equation": "O–H* + Ru(tmm)(CO)₃ → O–Ru(CO)₃(tmm·H)*", "note": "By r²SCAN+rVV10 at 250 °C its product mostly falls back, so its rate rests on the assumed further step, and would be higher if that is quicker.", "vibrations": "calculated", "over_its_transition_state_from_the_bound_molecule": {"log10_prefactor_per_second_at_250_C": 12.0, "arrhenius_activation_energy_eV_at_250_C": {"r²SCAN+rVV10": 0.91, "rev-vdW-DF2": 0.85, "optB88-vdW": 0.85, "HSE06-D3(BJ)": 0.94, "ωB97M-V": 0.9}, "log10_rate_constant_per_second": {"r²SCAN+rVV10": [1.2, 3.2, 4.6, 5.7], "rev-vdW-DF2": [1.9, 3.8, 5.1, 6.1], "optB88-vdW": [1.9, 3.8, 5.1, 6.1], "HSE06-D3(BJ)": [0.8, 3.0, 4.4, 5.5], "ωB97M-V": [1.2, 3.3, 4.7, 5.7], "spread": [1.1, 0.8, 0.7, 0.6]}}, "log10_reverse_rate_constant_per_second": {"r²SCAN+rVV10": [-2.2, 0.6, 2.6, 4.0], "rev-vdW-DF2": [-0.9, 1.7, 3.5, 4.8], "optB88-vdW": [-0.9, 1.7, 3.5, 4.8], "HSE06-D3(BJ)": [-1.2, 1.5, 3.3, 4.7], "ωB97M-V": [-3.0, 0.0, 2.1, 3.6], "spread": [2.1, 1.7, 1.4, 1.2]}, "log10_rate_of_first_reaching_its_product_per_site_per_second": {"r²SCAN+rVV10": [-3.4, -3.1, -2.8, -2.6], "rev-vdW-DF2": [-4.2, -3.7, -3.4, -3.1], "optB88-vdW": [-0.2, -0.5, -0.7, -0.8], "HSE06-D3(BJ)": [-2.8, -2.6, -2.5, -2.3], "ωB97M-V": [-3.0, -2.7, -2.5, -2.4], "spread": [4.0, 3.2, 2.7, 2.3]}, "log10_rate_per_site_per_second_if_it_were_the_only_reaction": {"r²SCAN+rVV10": [-3.4, -3.8, -5.5, -6.7], "rev-vdW-DF2": [-4.3, -5.5, -6.9, -7.9], "optB88-vdW": [-0.3, -2.2, -4.2, -5.6], "HSE06-D3(BJ)": [-2.8, -4.1, -5.8, -7.0], "ωB97M-V": [-3.0, -3.0, -4.6, -6.0], "spread": [4.0, 3.3, 2.7, 2.3]}}, {"equation": "Ru(tmm)(CO)₃ → Ru(tmm)(CO)₂* + CO", "vibrations": "calculated and estimated", "over_its_transition_state_from_the_bound_molecule": {"log10_prefactor_per_second_at_250_C": 12.0, "log10_rate_constant_per_second": {"r²SCAN+rVV10": [-9.8, -5.6, -2.8, -0.8], "rev-vdW-DF2": [-8.9, -4.9, -2.2, -0.2], "optB88-vdW": [-8.3, -4.5, -1.8, 0.1], "HSE06-D3(BJ)": [-9.6, -5.5, -2.7, -0.6], "ωB97M-V": [-7.8, -4.0, -1.5, 0.4], "spread": [2.0, 1.6, 1.3, 1.2]}}, "log10_rate_per_site_per_second_if_it_were_the_only_reaction": {"r²SCAN+rVV10": [-14.3, -11.9, -10.3, -9.1], "rev-vdW-DF2": [-15.0, -12.5, -10.7, -9.4], "optB88-vdW": [-10.4, -8.8, -7.6, -6.8], "HSE06-D3(BJ)": [-13.3, -11.1, -9.5, -8.4], "ωB97M-V": [-12.0, -10.1, -8.7, -7.7], "spread": [4.6, 3.7, 3.1, 2.6]}}]}, "run_times": ["placing of the adsorbate's starts, by geometry alone: 4 s on 4 vCPUs (AMD EPYC).", "relaxations with a learned potential, and not DFT, 2 runs (118 atoms): 1 to 52 s each on one shared H100.", "anneals by molecular dynamics, and relaxations with a learned potential, and not DFT, 3 runs (116 to 118 atoms): 31 to 85 s each on one shared H100.", "search for poses with the learned potential PET-MAD-S 1.6.0 and D3 (118 atoms): 1,262 s on 16 vCPUs (Intel Xeon).", "r²SCAN+rVV10 relaxation, with the learned potential PET-MAD choosing the steps, 14 runs (101 to 118 atoms): 36 to 141 s each on 16 vCPUs (AMD EPYC, Intel Xeon).", "r²SCAN+rVV10 single point, with a search for lower electronic states, 17 runs (101 to 118 atoms): 41 to 133 s each on 16 vCPUs (AMD EPYC, Intel Xeon).", "r²SCAN+rVV10 relaxation of a molecule in the DFT code, with the learned potential PET-MAD choosing the steps, 2 runs (2 to 17 atoms): 19 to 42 s each on 8 vCPUs (AMD EPYC).", "r²SCAN+rVV10 single point of a molecule in the DFT code, with a search for lower electronic states, 2 runs (2 to 17 atoms): 20 to 45 s each on 8 vCPUs (AMD EPYC).", "search for the step's paths with the learned potential PET-MAD and D3(BJ), 2 runs (118 atoms): 6,391 to 7,096 s each on 16 vCPUs (AMD EPYC).", "first guesses at the step's saddles with the learned potential PET-MAD and D3(BJ), 2 runs (118 atoms): 520 to 547 s each on 16 vCPUs (AMD EPYC).", "searches for saddles and their ends with a learned potential, and not DFT, 6 runs (118 atoms): 27 to 381 s each on one shared H100.", "turning groups about their bonds, with no energies, 2 runs: 2 s each on 4 vCPUs (AMD EPYC).", "checks of the proposed structures with the learned potential PET-MAD and D3(BJ), 2 runs (118 atoms): 210 to 1,150 s each on 8 vCPUs (AMD EPYC).", "r²SCAN+rVV10 search for saddles and their ends in the DFT code, with the learned potential PET-MAD choosing the steps, 2 runs (118 atoms): 2,448 to 7,541 s each on 16 vCPUs (AMD EPYC, Intel Xeon).", "rev-vdW-DF2 single point of a molecule in the DFT code, with a search for lower electronic states, 2 runs (2 to 17 atoms): 16 to 36 s each on 8 vCPUs (AMD EPYC).", "optB88-vdW single point of a molecule in the DFT code, with a search for lower electronic states, 2 runs (2 to 17 atoms): 16 to 38 s each on 8 vCPUs (AMD EPYC).", "HSE06-D3(BJ) single point of a molecule in the DFT code, with a search for lower electronic states (17 atoms): 16 s on one H200.", "ωB97M-V single point of a molecule in the DFT code, with a search for lower electronic states (17 atoms): 24 s on one H200.", "rev-vdW-DF2 single point, with a search for lower electronic states, 5 runs (101 to 118 atoms): 30 to 53 s each on 16 vCPUs (AMD EPYC, Intel Xeon).", "optB88-vdW single point, with a search for lower electronic states, 5 runs (101 to 118 atoms): 28 to 66 s each on 16 vCPUs (AMD EPYC, Intel Xeon).", "HSE06-D3(BJ) single point, with a search for lower electronic states, 3 runs (101 atoms): 13 to 16 s each on one H200.", "ωB97M-V single point, with a search for lower electronic states, 3 runs (101 to 118 atoms): 25 to 34 s each on one H200.", "rev-vdW-DF2 single points on 4 structures in the DFT code, with a search for lower electronic states, 2 runs (118 atoms): 168 to 210 s each on 16 vCPUs (AMD EPYC).", "optB88-vdW single points on 4 structures in the DFT code, with a search for lower electronic states, 2 runs (118 atoms): 157 to 169 s each on 16 vCPUs (AMD EPYC).", "HSE06-D3(BJ) single points on 4 structures in the DFT code, with a search for lower electronic states, 2 runs (118 atoms): 49 to 53 s each on one H200.", "ωB97M-V single points on 4 structures in the DFT code, with a search for lower electronic states (118 atoms): 130 s on one H200.", "HSE06-D3(BJ) single point of a molecule in the DFT code, with a search for lower electronic states (2 atoms): 16 s on 8 vCPUs (AMD EPYC).", "ωB97M-V single point of a molecule in the DFT code, with a search for lower electronic states (2 atoms): 35 s on 8 vCPUs (AMD EPYC).", "ωB97M-V single points on 4 structures in the DFT code, with a search for lower electronic states (118 atoms): 148 s on one H100.", "r²SCAN+rVV10 force constants by finite differences in the DFT code, 10 runs (101 to 118 atoms): 71 to 934 s each on 16 vCPUs (AMD EPYC, Intel Xeon).", "r²SCAN+rVV10 force constants by finite differences in the DFT code (17 atoms): 810 s on 8 vCPUs (AMD EPYC).", "ωB97M-V single point, with a search for lower electronic states (101 atoms): 31 s on one H100.", "HSE06-D3(BJ) single point, with a search for lower electronic states (118 atoms): 14 s on one H100.", "HSE06-D3(BJ) single point, with a search for lower electronic states (118 atoms): 278 s on 16 vCPUs (AMD EPYC).", "ωB97M-V single point, with a search for lower electronic states (118 atoms): 1,038 s on 16 vCPUs (AMD EPYC)."]}